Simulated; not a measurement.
{"formula": "CsBa2SnS4Cl", "space_group": "P2_1/c", "property": "relaxed structure and ground state", "method": {"name": "vdW-DF-cx", "program": "VASP 6.6.1", "in_general": "The crystal is relaxed with density functional theory in VASP, a plane-wave PAW code, using vdW-DF-cx, a nonlocal van der Waals functional, with spin. DFT starts from a learned potential's guess (PET-MAD or PET-OMat) where that lies near the starting structure, and from the starting structure too where the guess goes far. A few collinear magnetic orders are tried wherever a moment survives, and the relaxation keeps the starting symmetry unless such an order lowers it. All this is at 0 K, for perfectly ordered crystals, without zero-point energy, spin–orbit coupling or a Hubbard U. VASP gives the energies, forces and stresses, and our own optimiser moves the atoms and the cell, with the stress corrected for the finite cutoff."}, "structure": {"cell": {"a": 9.958, "b": 8.788, "c": 12.427, "beta": 90.83}, "sites": [["Cs", "4e", 0.0218, 0.0836, 0.328], ["Ba", "4e", 0.2475, 0.6032, 0.4776], ["Ba", "4e", 0.4807, 0.0925, 0.3213], ["Sn", "4e", 0.2581, 0.1887, 0.5992], ["S", "4e", 0.0591, 0.1726, 0.0569], ["S", "4e", 0.2827, 0.1295, 0.7876], ["S", "4e", 0.2842, 0.5404, 0.9978], ["S", "4e", 0.4477, 0.156, 0.0607], ["Cl", "4e", 0.2838, 0.6722, 0.7264]], "relaxed_in": "vdW-DF-cx", "starting_structure": "a measured one from the Crystallography Open Database", "before_relaxation": {"space_group": "P2_1/c", "cell": {"a": 9.946, "b": 8.793, "c": 12.532, "beta": 90.75}, "sites": [["Cs", "4e", 0.0214, 0.0842, 0.3283], ["Ba", "4e", 0.2477, 0.602, 0.4766], ["Ba", "4e", 0.4796, 0.0921, 0.3224], ["Sn", "4e", 0.2576, 0.1886, 0.5996], ["S", "4e", 0.0596, 0.1749, 0.0592], ["S", "4e", 0.2813, 0.1278, 0.7847], ["S", "4e", 0.2826, 0.5386, 0.9997], ["S", "4e", 0.4465, 0.1598, 0.0626], ["Cl", "4e", 0.2836, 0.6718, 0.726]]}}, "values": {"volume_Å3_per_atom": 30.21, "density_g_per_cm3": 4.21, "formation_energy_eV_per_atom": -1.686, "band_gap_eV": 2.58, "least_direct_gap_eV": 2.58, "magnetic_order": "none"}, "measured": ["Measured at 153 K: a = 9.946 Å, b = 8.793 Å, c = 12.532 Å and β = 90.75° (Li et al., Journal of Solid State Chemistry, 2015; COD 1561913). The relaxed volume is 0.8% smaller. In the measured cell, the relaxed fractional coordinates put every atom within 0.05 Å of its measured place."], "notes_on_the_results": {"notes": ["Relaxed CsBa₂SnS₄Cl: space group P2_1/c, 36 atoms in the primitive cell, 30.21 Å³ per atom, 4.21 g/cm³", "Neighbours: Cs has 7 S at 3.48 to 3.97 Å, 2 Cl at 3.68 and 3.78 Å and 1 Sn at 3.79 Å. Ba1 has 6 S at 3.11 to 3.23 Å and 2 Cl at 3.17 and 3.72 Å. Ba2 has 6 S at 3.16 to 3.73 Å, 2 Cl at 3.19 and 3.25 Å and 1 Sn at 3.71 Å [1 more S at 4.17 Å]. Sn has 4 S (2 at 2.38, 1 at 2.39 and 1 at 2.41 Å) [SnS₄ tetrahedron, angles 104 to 114°]. S1 has 1 Sn at 2.38 Å, 2 Ba at 3.14 and 3.23 Å and 3 Cs (1 at 3.48, 1 at 3.58 and 1 at 3.97 Å). S2 and S3 have 1 Sn at 2.39 to 2.41 Å, 3 Ba at 3.15 to 3.36 Å and 2 Cs at 3.51 to 3.83 Å. S4 has 1 Sn at 2.38 Å and 4 Ba (3 at 3.11 to 3.30 and 1 at 3.73 Å). Cl has 4 Ba (3 at 3.17 to 3.25 and 1 at 3.72 Å) and 2 Cs at 3.68 and 3.78 Å.", "Formation energy: −1.686 eV per atom, from bcc Cs (space group Im-3m), bcc Ba (space group Im-3m), white Sn (space group I4_1/amd; vdW-DF-cx puts this form 56 meV per atom lower than grey Sn), orthorhombic S₈ (space group Fddd) and Cl₂ molecules.", "Magnetism: no moments survive from a start with parallel spins.", "Band gap (vdW-DF-cx): 2.58 eV, direct, at Γ."]}, "run_times": {"this_calculation": ["The learned potential PET-MAD, first guess at the structure, which DFT may not use (36 atoms): 11 s on 4 vCPUs (Intel Xeon).", "VASP, vdW-DF-cx single point, 2 runs (36 atoms): 6.6 min (4 k-points, spin-polarised, light settings) and 11 min (24 k-points) on 32 vCPUs (AMD EPYC).", "The learned potential PET-OMat, finite-difference Hessian to precondition DFT's relaxation (36 atoms): 13 s on 4 vCPUs (Intel Xeon).", "VASP, vdW-DF-cx relaxation (36 atoms, 4 k-points, 4 steps): 16 min on 32 vCPUs (AMD EPYC).", "VASP, vdW-DF-cx single point with band energies (36 atoms, 12 k-points, bands at 111 k-points): 54 min on 32 vCPUs (AMD EPYC).", "Together these used 47 vCPU-hours."]}}